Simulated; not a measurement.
{"formula": "La8AuSn2", "space_group": "C2/m", "property": "electric field gradients and quadrupole couplings", "method": {"name": "r²SCAN", "program": "dft", "known_error": "These runs use's own PAW data, which differ from the ground state's."}, "notes": ["The gradients are for atoms at rest. Vzz is the tensor's principal value of largest size. A coupling is the size of eQVzz/h, for the isotope's tabulated quadrupole moment Q (Stone, IAEA, INDC(NDS)-0833, 2021). A site's number counts its element's sites in the structure's order.", "Spin–orbit coupling is left out, which can move the gradients at and beside Au and Sn. In our tests it moved some heavy elements' by next to nothing, and Bi's in Bi₂Se₃ by over half."], "caution": "Some of these results are doubtful; see the notes after them.", "values": {"sites": {"La1": {"Vzz_1e21_V_per_m2": -2.43, "asymmetry": 0.89, "isotope": "139La", "quadrupole_coupling_size_MHz": 12.1, "highest_NQR_line_MHz": 2.38}, "La2": {"Vzz_1e21_V_per_m2": -14.1, "asymmetry": 0.44, "isotope": "139La", "quadrupole_coupling_size_MHz": 70.2, "highest_NQR_line_MHz": 14.7}, "La3": {"Vzz_1e21_V_per_m2": -11.3, "asymmetry": 0.06, "isotope": "139La", "quadrupole_coupling_size_MHz": 56.2, "highest_NQR_line_MHz": 12.0}, "La4": {"Vzz_1e21_V_per_m2": 10.4, "asymmetry": 0.55, "isotope": "139La", "quadrupole_coupling_size_MHz": 51.9, "highest_NQR_line_MHz": 10.8}, "Au": {"Vzz_1e21_V_per_m2": -6.18, "asymmetry": 0.04, "Vzz_axis": "towards a neighbouring La", "isotope": "197Au", "quadrupole_coupling_size_MHz": 81.8, "highest_NQR_line_MHz": 40.9}, "Sn": {"Vzz_1e21_V_per_m2": 5.82, "asymmetry": 0.47}}}, "structure": {"cell": {"a": 20.315, "b": 5.311, "c": 7.069, "beta": 106.31}, "sites": [["La", "4i", 0.0902, 0, 0.4653], ["La", "4i", 0.1536, 0, 0.9932], ["La", "4i", 0.2827, 0, 0.6902], ["La", "4i", 0.4866, 0, 0.2168], ["Au", "2a", 0, 0, 0], ["Sn", "4i", 0.3234, 0, 0.2614]], "relaxed_in": "r²SCAN", "starting_structure": "a calculated one from the Alexandria database"}, "ground_state": {"method": "r²SCAN", "program": "dft", "energy_above_hull_meV_per_atom": null, "magnetic_order": "none"}, "notes_on_the_results": {"notes": ["By Löwdin's projections in the DFT code, Au's d orbitals hold 9.52 electrons, and dxy + dx²−y² − (dxz + dyz)/2 − dz² is −0.01, with z along the axis of Vzz. These counts move charge from anions to cations, so they compare only between sites with like neighbours, and to about 0.03 electron. A positive imbalance makes Vzz more positive, but uneven p orbitals, which aren't counted, often outweigh it.", "The gradient at Au is less sure than the known error says. Those of linear gold(I) were 11 to 38% too small, and those of square-planar gold(III) up to 1.9 mm/s off, most of all where the measured one is near zero.", "At La1, La2, La3, La4 and Sn, a coarser mesh of k-points may change the gradient by up to a quarter, or by 0.04 × 10²¹ V/m² where it is small.", "Where the asymmetry is near 1, Vzz's sign and axis say little.", "The remaining notes are on the crystal's structure and ground state.", "We don't give the energy above the hull, which is in doubt."]}, "run_times": {"this_property": ["r²SCAN single point with electric field gradients (11 atoms, 576 k-points): 1.9 min on 4 vCPUs (AMD EPYC).", "r²SCAN single point with electric field gradients on a coarser k-mesh as a check (11 atoms, 240 k-points): 57 s on 4 vCPUs (Intel Xeon).", "r²SCAN single point (11 atoms, 240 k-points): 26 s on 16 vCPUs (AMD EPYC).", "Together these used 18 vCPU-minutes."]}}